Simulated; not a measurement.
{"material": "Nb₃Au₂ on diamond(110)", "family": "contacts to diamond", "design": {"semiconductor": "diamond", "face": "(110)", "contact": "Nb3Au2", "termination": null}, "name": "Nb₃Au₂ on diamond(110)", "semiconductor": "diamond", "semiconductor_face": "(110)", "contact": "Nb3Au2", "contact_structure": "relaxed from COD 1510447", "contact_space_group": "I4/mmm", "spin": "none, so any magnetic order is left out", "terminating_element": null, "segregated_element": null, "method": "Periodic cells of alternating semiconductor and contact, each with two interfaces and its own orientation of the contact, which takes the strain. The learned potential PET-MAD chose each cell's endings and arrangement. Our DFT code then relaxed all but the semiconductor's middle in r²SCAN (PAW, 480 eV). A barrier joins r²SCAN's Fermi level to the bulk's HSE06 band edges through the electrostatic potential in that middle, with spin–orbit coupling in the valence edge. It and the interface energy are means of the cell's two interfaces. The interface energy is against the bulk semiconductor and the strained contact, whose strain energy is the learned potential's, at the chemical potentials given, which are in the middle of any range that is left free, and against the pure element for any added atoms. That with no reservoir has each cell at the potentials that favour it least, of those that the two crystals allow. A relaxation has settled once its forces are under 0.12 eV/Å and the next step promises under 0.03 eV, or once they are under 0.35 eV/Å and two steps have gained under 0.03 eV.", "check_against_measurements": {"summary": "This method failed its comparison with measurements on such contacts. Against published hole barriers of 38 contacts on bare or terminated diamond, it was 0.62 eV off (root mean square), and 0.31 eV too high on average. The difference between two contacts or terminations was 0.66 eV off, which ties with the 0.67 eV of predicting none. Compounds and interface energies are unchecked. That comparison came before terminated faces were made to keep their order, and a rerun of most of those cases was no better. The calculated gap is 5.30 eV, against a measured 5.47 (as quoted by Baumann and Nemanich, Journal of Applied Physics 83, 2072, 1998). So these values are this method's, and aren't known to be a real contact's.", "properties": {}}, "notes": ["every interface is clean and at 0 K; the search lets the outer 3 to 4 Å of each crystal mix, which for a reactive metal can take up most or all of the contact, as that may be only 11 Å thick", "the search is short and can miss the lowest arrangement, and the barriers have no image lowering or band bending", "the k-mesh is shifted to leave out the zone's centre, so states at a band's very edge aren't sampled; a negative barrier means that the Fermi level lies in the band, and its size is rough", "VASP supplied the band edges' small steps from the k-mesh to the true extrema, and the spin–orbit shift"], "electron_barrier_eV": 4.36, "hole_barrier_eV": 0.94, "hse06_band_gap_eV": 5.3, "interface_energy_J_per_m2": 3.4, "interface_energy_with_no_reservoir_J_per_m2": 3.52, "values_are": "means over the cells", "cells_without_a_result": 0, "barrier_standard_error_eV": 0.1, "barrier_standard_error_is": "from the 0.14 eV by which such a contact's cells usually scatter", "chemical_potentials_against_the_elements_eV": {"C": 0.0, "Nb": -0.16, "Au": -0.24}, "cells": [{"contact_face": "(001)", "contact_strains_percent": [4.7, -1.3], "area_angstrom2": 35.9, "formula": "C96Au12Nb15", "electron_barrier_eV": 4.28, "hole_barrier_eV": 1.02, "interface_energy_J_per_m2": 3.5, "k_mesh": [6, 4, 1], "largest_force_eV_per_angstrom": 0.268, "relaxation_settled": true, "thickest_mixed_layer_angstrom": 0.0, "contact_atoms": 27, "contact_atoms_over_3.6_angstrom_from_the_semiconductors": 15, "structure_from_the_learned_potential": {"lattice_angstrom": [[-5.035, 0.0, 0.0], [-2.518, -7.121, 0.0], [-1.292, 1.725, 29.383]], "species": ["Au", "Au", "Au", "Au", "Au", "Au", "Nb", "Nb", "Nb", "C", "C", "C", "C", "C", "C", "C", "C", "C", "C", "C", "C", "C", "C", "C", "C", "C", "C", "C", "C", "C", "C", "C", "C", "C", "C", "C", "C", "C", "C", "C", "C", "C", "C", "C", "C", "C", "C", "C", "C", "C", "C", "C", "C", "C", "C", "C", "C", "C", "C", "C", "C", "C", "C", "C", "C", "C", "C", "C", "C", "C", "C", "C", "C", "C", "C", "C", "C", "C", "C", "C", "C", "C", "C", "C", "C", "C", "C", "C", "C", "C", "C", "C", "C", "C", "C", "C", "C", "C", "C", "C", "C", "C", "C", "C", "C", "Nb", "Nb", "Nb", "Au", "Au", "Au", "Au", "Au", "Au", "Nb", "Nb", "Nb", "Nb", "Nb", "Nb", "Nb", "Nb", "Nb"], "cartesian_positions_angstrom": [[-7.161, -6.031, -11.687], [-4.141, -3.697, -11.684], [-1.834, -1.302, -11.698], [-4.326, -1.297, -10.169], [-4.787, -6.002, -10.077], [-1.491, -3.722, -10.073], [-1.791, -1.286, -8.753], [-2.383, -6.128, -8.601], [-3.893, -3.602, -8.585], [-5.052, -0.903, -6.975], [-3.77, -1.777, -6.97], [-6.309, -5.292, -6.918], [-5.023, -4.489, -6.92], [-3.752, -5.313, -6.89], [-2.542, -4.462, -6.891], [-2.534, -0.928, -6.844], [-1.25, -1.748, -6.823], [-7.559, -7.113, -5.684], [-6.306, -6.223, -5.676], [-3.782, -6.248, -5.678], [-5.049, -7.098, -5.673], [-3.778, -2.678, -5.673], [-2.517, -3.539, -5.671], [-5.026, -3.567, -5.667], [-1.249, -2.694, -5.66], [-5.042, -0.891, -4.411], [-3.78, -1.773, -4.411], [-3.774, -5.344, -4.404], [-2.521, -0.884, -4.407], [-6.294, -5.339, -4.404], [-2.517, -4.45, -4.405], [-5.03, -4.456, -4.401], [-1.261, -1.783, -4.4], [-5.036, -3.561, -3.147], [-6.294, -6.231, -3.147], [-2.518, -3.561, -3.147], [-3.777, -6.231, -3.147], [-2.518, 0.0, -3.147], [-3.777, -2.67, -3.147], [0.0, 0.0, -3.147], [-1.259, -2.67, -3.147], [-3.777, -1.78, -1.888], [-5.036, -4.451, -1.888], [-1.259, -1.78, -1.888], [-2.518, -4.451, -1.888], [-3.777, -5.341, -1.888], [-2.518, -0.89, -1.888], [-6.294, -5.341, -1.888], [-5.036, -0.89, -1.888], [-2.518, 0.0, -0.629], [-3.777, -2.67, -0.629], [0.0, 0.0, -0.629], [-1.259, -2.67, -0.629], [-2.518, -3.561, -0.629], [-3.777, -6.231, -0.629], [-5.036, -3.561, -0.629], [-6.294, -6.231, -0.629], [-3.777, -5.341, 0.629], [-2.518, -0.89, 0.629], [-6.294, -5.341, 0.629], [-5.036, -0.89, 0.629], [-1.259, -1.78, 0.629], [-2.518, -4.451, 0.629], [-3.777, -1.78, 0.629], [-5.036, -4.451, 0.629], [-2.518, -3.561, 1.888], [-3.777, -6.231, 1.888], [-5.036, -3.561, 1.888], [-6.294, -6.231, 1.888], [0.0, 0.0, 1.888], [-1.259, -2.67, 1.888], [-2.518, 0.0, 1.888], [-3.777, -2.67, 1.888], [-1.259, -1.78, 3.147], [-2.518, -4.451, 3.147], [-3.777, -1.78, 3.147], [-5.036, -4.451, 3.147], [-6.294, -5.341, 3.147], [-5.036, -0.89, 3.147], [-3.777, -5.341, 3.147], [-2.518, -0.89, 3.147], [-3.769, -2.666, 4.406], [-5.027, -3.562, 4.406], [-2.512, -3.555, 4.401], [-1.249, -2.671, 4.402], [-5.034, -7.123, 4.401], [-6.294, -6.226, 4.403], [-3.773, -6.238, 4.407], [-7.548, -7.12, 4.412], [-6.305, -5.317, 5.664], [-5.033, -4.476, 5.673], [-3.77, -5.338, 5.674], [-2.526, -4.443, 5.666], [-3.769, -1.757, 5.677], [-1.247, -1.785, 5.673], [-2.502, -0.909, 5.669], [-5.03, -0.898, 5.683], [-6.3, -6.264, 6.827], [-5.018, -7.079, 6.839], [-5.006, -3.547, 6.887], [-3.796, -2.693, 6.891], [-1.241, -2.717, 6.917], [-2.526, -3.524, 6.918], [-3.781, -6.234, 6.975], [-7.534, -7.109, 6.974], [-3.656, -4.404, 8.582], [-5.16, -1.874, 8.594], [-5.737, -6.709, 8.756], [-2.748, -2.005, 10.068], [-6.049, -4.281, 10.074], [-3.197, -6.711, 10.165], [-5.696, -6.706, 11.689], [-3.403, -4.312, 11.674], [-5.402, -1.976, 11.676], [-3.0, -1.948, 13.173], [-3.171, -6.703, 13.185], [-5.814, -4.338, 13.172], [-3.203, -4.321, 14.689], [-5.624, -1.958, 14.688], [-5.673, -6.7, 14.689], [-3.021, -1.942, 16.203], [-3.14, -6.7, 16.193], [-5.821, -4.334, 16.202]]}, "structure_relaxed_in_r2scan": {"lattice_angstrom": [[-5.035, 0.0, 0.0], [-2.518, -7.121, 0.0], [-1.258, 1.785, 29.301]], "species": ["Au", "Au", "Au", "Au", "Au", "Au", "Nb", "Nb", "Nb", "C", "C", "C", "C", "C", "C", "C", "C", "C", "C", "C", "C", "C", "C", "C", "C", "C", "C", "C", "C", "C", "C", "C", "C", "C", "C", "C", "C", "C", "C", "C", "C", "C", "C", "C", "C", "C", "C", "C", "C", "C", "C", "C", "C", "C", "C", "C", "C", "C", "C", "C", "C", "C", "C", "C", "C", "C", "C", "C", "C", "C", "C", "C", "C", "C", "C", "C", "C", "C", "C", "C", "C", "C", "C", "C", "C", "C", "C", "C", "C", "C", "C", "C", "C", "C", "C", "C", "C", "C", "C", "C", "C", "C", "C", "C", "C", "Nb", "Nb", "Nb", "Au", "Au", "Au", "Au", "Au", "Au", "Nb", "Nb", "Nb", "Nb", "Nb", "Nb", "Nb", "Nb", "Nb"], "cartesian_positions_angstrom": [[-7.172, -6.088, -11.622], [-4.16, -3.713, -11.623], [-1.894, -1.339, -11.646], [-4.417, -1.34, -10.126], [-4.778, -6.042, -10.068], [-1.513, -3.761, -10.07], [-1.905, -1.345, -8.717], [-2.358, -6.117, -8.592], [-3.937, -3.678, -8.597], [-5.046, -0.889, -6.974], [-3.77, -1.778, -6.971], [-6.303, -5.299, -6.886], [-5.033, -4.486, -6.888], [-3.752, -5.309, -6.873], [-2.546, -4.475, -6.874], [-2.548, -0.912, -6.828], [-1.234, -1.755, -6.83], [-7.564, -7.115, -5.686], [-6.311, -6.23, -5.667], [-3.788, -6.259, -5.675], [-5.054, -7.105, -5.665], [-3.778, -2.674, -5.686], [-2.519, -3.532, -5.67], [-5.028, -3.561, -5.664], [-1.252, -2.686, -5.671], [-5.038, -0.893, -4.415], [-3.776, -1.776, -4.413], [-3.781, -5.343, -4.41], [-2.519, -0.89, -4.399], [-6.302, -5.338, -4.403], [-2.523, -4.452, -4.407], [-5.039, -4.457, -4.401], [-1.257, -1.784, -4.401], [-5.036, -3.561, -3.147], [-6.294, -6.231, -3.147], [-2.518, -3.561, -3.147], [-3.777, -6.231, -3.147], [-2.518, 0.0, -3.147], [-3.777, -2.67, -3.147], [0.0, 0.0, -3.147], [-1.259, -2.67, -3.147], [-3.777, -1.78, -1.888], [-5.036, -4.451, -1.888], [-1.259, -1.78, -1.888], [-2.518, -4.451, -1.888], [-3.777, -5.341, -1.888], [-2.518, -0.89, -1.888], [-6.294, -5.341, -1.888], [-5.036, -0.89, -1.888], [-2.518, 0.0, -0.629], [-3.777, -2.67, -0.629], [0.0, 0.0, -0.629], [-1.259, -2.67, -0.629], [-2.518, -3.561, -0.629], [-3.777, -6.231, -0.629], [-5.036, -3.561, -0.629], [-6.294, -6.231, -0.629], [-3.777, -5.341, 0.629], [-2.518, -0.89, 0.629], [-6.294, -5.341, 0.629], [-5.036, -0.89, 0.629], [-1.259, -1.78, 0.629], [-2.518, -4.451, 0.629], [-3.777, -1.78, 0.629], [-5.036, -4.451, 0.629], [-2.518, -3.561, 1.888], [-3.777, -6.231, 1.888], [-5.036, -3.561, 1.888], [-6.294, -6.231, 1.888], [0.0, 0.0, 1.888], [-1.259, -2.67, 1.888], [-2.518, 0.0, 1.888], [-3.777, -2.67, 1.888], [-1.259, -1.78, 3.147], [-2.518, -4.451, 3.147], [-3.777, -1.78, 3.147], [-5.036, -4.451, 3.147], [-6.294, -5.341, 3.147], [-5.036, -0.89, 3.147], [-3.777, -5.341, 3.147], [-2.518, -0.89, 3.147], [-3.783, -2.666, 4.412], [-5.037, -3.562, 4.409], [-2.524, -3.551, 4.398], [-1.257, -2.674, 4.402], [-5.031, -7.119, 4.397], [-6.293, -6.226, 4.401], [-3.772, -6.235, 4.414], [-7.545, -7.117, 4.414], [-6.307, -5.323, 5.67], [-5.038, -4.48, 5.673], [-3.778, -5.336, 5.686], [-2.53, -4.445, 5.662], [-3.766, -1.746, 5.675], [-1.246, -1.783, 5.667], [-2.499, -0.901, 5.666], [-5.031, -0.896, 5.685], [-6.32, -6.252, 6.83], [-5.007, -7.096, 6.829], [-5.009, -3.532, 6.873], [-3.802, -2.697, 6.873], [-1.253, -2.71, 6.889], [-2.523, -3.521, 6.887], [-3.784, -6.231, 6.972], [-7.542, -7.12, 6.972], [-3.618, -4.333, 8.595], [-5.195, -1.893, 8.593], [-5.657, -6.669, 8.718], [-2.774, -1.97, 10.068], [-6.04, -4.251, 10.07], [-3.143, -6.672, 10.126], [-5.665, -6.673, 11.646], [-3.395, -4.299, 11.622], [-5.416, -1.924, 11.622], [-3.034, -1.925, 13.149], [-3.148, -6.672, 13.144], [-5.776, -4.298, 13.15], [-3.18, -4.301, 14.65], [-5.633, -1.926, 14.65], [-5.666, -6.674, 14.65], [-3.037, -1.929, 16.151], [-3.149, -6.676, 16.156], [-5.777, -4.302, 16.151]]}}, {"contact_face": "(001)", "contact_strains_percent": [-0.7, -6.4], "area_angstrom2": 53.8, "formula": "C170Au20Nb25", "electron_barrier_eV": 4.44, "hole_barrier_eV": 0.86, "interface_energy_J_per_m2": 3.3, "k_mesh": [4, 4, 1], "largest_force_eV_per_angstrom": 0.271, "relaxation_settled": true, "thickest_mixed_layer_angstrom": 0.0, "contact_atoms": 45, "contact_atoms_over_3.6_angstrom_from_the_semiconductors": 27, "structure_from_the_learned_potential": {"lattice_angstrom": [[0.0, 7.121, 0.0], [-7.553, 0.0, 0.0], [1.754, 3.198, 33.137]], "species": ["Au", "Au", "Au", "Au", "Au", "Au", "Au", "Au", "Au", "Au", "Nb", "Nb", "Nb", "Nb", "Nb", "C", "C", "C", "C", "C", "C", "C", "C", "C", "C", "C", "C", "C", "C", "C", "C", "C", "C", "C", "C", "C", "C", "C", "C", "C", "C", "C", "C", "C", "C", "C", "C", "C", "C", "C", "C", "C", "C", "C", "C", "C", "C", "C", "C", "C", "C", "C", "C", "C", "C", "C", "C", "C", "C", "C", "C", "C", "C", "C", "C", "C", "C", "C", "C", "C", "C", "C", "C", "C", "C", "C", "C", "C", "C", "C", "C", "C", "C", "C", "C", "C", "C", "C", "C", "C", "C", "C", "C", "C", "C", "C", "C", "C", "C", "C", "C", "C", "C", "C", "C", "C", "C", "C", "C", "C", "C", "C", "C", "C", "C", "C", "C", "C", "C", "C", "C", "C", "C", "C", "C", "C", "C", "C", "C", "C", "C", "C", "C", "C", "C", "C", "C", "C", "C", "C", "C", "C", "C", "C", "C", "C", "C", "C", "C", "C", "C", "C", "C", "C", "C", "C", "C", "C", "C", "C", "C", "C", "C", "C", "C", "C", "C", "C", "C", "C", "C", "C", "C", "C", "C", "Nb", "Nb", "Nb", "Nb", "Nb", "Au", "Au", "Au", "Au", "Au", "Au", "Au", "Au", "Au", "Au", "Nb", "Nb", "Nb", "Nb", "Nb", "Nb", "Nb", "Nb", "Nb", "Nb", "Nb", "Nb", "Nb", "Nb", "Nb"], "cartesian_positions_angstrom": [[-3.069, 3.473, -14.729], [-4.527, 6.17, -14.688], [-6.242, 1.949, -14.57], [-1.448, 0.408, -14.544], [-0.131, 4.717, -14.584], [-3.797, 1.294, -13.253], [-5.402, 4.212, -12.975], [-2.29, 5.313, -12.823], [-6.704, 6.851, -12.779], [-1.095, 2.544, -12.694], [-6.139, 2.078, -11.363], [-4.344, 6.332, -11.32], [-0.042, 4.675, -11.197], [-3.484, 3.294, -11.18], [-1.371, 0.205, -11.096], [-3.878, 1.157, -10.827], [-7.541, 2.659, -9.48], [-6.333, 5.396, -9.456], [-1.268, 1.798, -9.455], [-3.779, 1.8, -9.439], [-2.526, 6.178, -9.445], [-3.775, 5.315, -9.439], [-0.05, 6.24, -9.43], [-1.258, 5.356, -9.423], [-5.026, 2.665, -9.4], [-2.508, 2.656, -9.368], [-5.049, 6.183, -9.373], [-6.283, 1.825, -9.344], [-6.31, 4.455, -8.207], [-7.551, 3.569, -8.208], [-5.044, 3.586, -8.2], [-3.772, 0.87, -8.192], [-3.775, 4.436, -8.188], [-2.521, 7.122, -8.195], [-1.257, 4.436, -8.185], [-0.004, 0.026, -8.19], [-1.259, 0.892, -8.184], [-2.512, 3.563, -8.166], [-5.033, 0.001, -8.185], [-6.29, 0.879, -8.182], [0.0, 2.668, -6.936], [-3.776, 1.785, -6.931], [-1.257, 5.342, -6.926], [-2.517, 6.228, -6.93], [-7.556, 6.238, -6.929], [-3.777, 5.345, -6.926], [-5.042, 2.672, -6.931], [-6.3, 5.349, -6.932], [-2.515, 2.673, -6.91], [-6.295, 1.778, -6.92], [-5.036, 6.232, -6.92], [-1.26, 1.78, -6.922], [-2.517, 7.118, -5.668], [-0.002, 3.558, -5.672], [-1.257, 4.453, -5.667], [-5.037, 3.558, -5.671], [-3.775, 0.891, -5.668], [-6.297, 4.452, -5.672], [-3.778, 4.451, -5.665], [-6.294, 0.894, -5.66], [-7.556, 7.127, -5.666], [-5.035, 0.002, -5.663], [-2.516, 3.56, -5.657], [-1.262, 0.892, -5.662], [-1.256, 5.339, -4.407], [-7.551, 2.672, -4.408], [-2.516, 6.232, -4.405], [-6.291, 5.338, -4.406], [-3.775, 5.339, -4.404], [-3.779, 1.779, -4.405], [-5.037, 2.672, -4.408], [-6.294, 1.779, -4.401], [-5.033, 6.234, -4.406], [0.003, 6.233, -4.408], [-1.256, 1.78, -4.404], [-2.518, 2.669, -4.401], [0.0, 0.0, -3.147], [-1.259, 4.451, -3.147], [0.0, 3.561, -3.147], [-1.259, 0.89, -3.147], [-5.036, 0.0, -3.147], [-6.294, 4.451, -3.147], [-5.036, 3.561, -3.147], [-6.294, 0.89, -3.147], [-2.518, 0.0, -3.147], [-3.777, 4.451, -3.147], [-2.518, 3.561, -3.147], [-3.777, 0.89, -3.147], [-6.294, 1.78, -1.888], [0.0, 6.231, -1.888], [-6.294, 5.341, -1.888], [0.0, 2.67, -1.888], [-3.777, 1.78, -1.888], [-5.036, 6.231, -1.888], [-3.777, 5.341, -1.888], [-5.036, 2.67, -1.888], [-1.259, 1.78, -1.888], [-2.518, 6.231, -1.888], [-1.259, 5.341, -1.888], [-2.518, 2.67, -1.888], [-5.036, 3.561, -0.629], [-6.294, 0.89, -0.629], [-5.036, 0.0, -0.629], [-6.294, 4.451, -0.629], [-2.518, 3.561, -0.629], [-3.777, 0.89, -0.629], [-2.518, 0.0, -0.629], [-3.777, 4.451, -0.629], [0.0, 3.561, -0.629], [-1.259, 0.89, -0.629], [0.0, 0.0, -0.629], [-1.259, 4.451, -0.629], [-3.777, 5.341, 0.629], [-5.036, 2.67, 0.629], [-3.777, 1.78, 0.629], [-5.036, 6.231, 0.629], [-1.259, 5.341, 0.629], [-2.518, 2.67, 0.629], [-1.259, 1.78, 0.629], [-2.518, 6.231, 0.629], [-6.294, 5.341, 0.629], [-7.553, 2.67, 0.629], [-6.294, 1.78, 0.629], [-7.553, 6.231, 0.629], [-2.518, 0.0, 1.888], [-3.777, 4.451, 1.888], [-2.518, 3.561, 1.888], [-3.777, 0.89, 1.888], [0.0, 0.0, 1.888], [-1.259, 4.451, 1.888], [0.0, 3.561, 1.888], [-1.259, 0.89, 1.888], [-5.036, 0.0, 1.888], [-6.294, 4.451, 1.888], [-5.036, 3.561, 1.888], [-6.294, 0.89, 1.888], [-1.259, 1.78, 3.147], [-2.518, 6.231, 3.147], [-1.259, 5.341, 3.147], [-2.518, 2.67, 3.147], [-6.294, 1.78, 3.147], [-7.553, 6.231, 3.147], [-6.294, 5.341, 3.147], [-7.553, 2.67, 3.147], [-3.777, 1.78, 3.147], [-5.036, 6.231, 3.147], [-3.777, 5.341, 3.147], [-5.036, 2.67, 3.147], [-7.546, 3.557, 4.4], [-3.766, 4.456, 4.395], [-2.507, 0.0, 4.403], [-1.248, 0.89, 4.404], [-2.515, 3.561, 4.402], [-6.286, 0.891, 4.398], [-3.768, 0.885, 4.406], [-5.024, 3.564, 4.408], [-6.292, 4.452, 4.404], [-5.029, 0.005, 4.409], [0.01, 0.004, 4.411], [-1.252, 4.444, 4.418], [-3.752, 5.34, 5.65], [-7.537, 2.655, 5.658], [-6.277, 1.78, 5.66], [-3.766, 1.781, 5.669], [-2.509, 2.677, 5.661], [-2.502, 6.218, 5.668], [-5.017, 2.651, 5.67], [-1.257, 1.805, 5.667], [-5.015, 6.21, 5.665], [-6.286, 5.364, 5.68], [-1.239, 5.356, 5.681], [0.003, 6.235, 5.684], [-7.529, 3.602, 6.821], [-6.294, 0.838, 6.84], [-3.755, 4.43, 6.85], [-6.272, 4.439, 6.881], [-2.5, 0.02, 6.899], [-1.292, 0.901, 6.91], [-3.768, 0.839, 6.917], [-5.018, 7.098, 6.915], [-2.507, 3.584, 6.927], [-0.024, 0.055, 6.932], [-5.025, 3.571, 6.925], [-1.229, 4.445, 6.952], [-5.127, 2.924, 8.315], [-2.628, 1.985, 8.564], [-4.74, 5.068, 8.658], [-1.29, 6.456, 8.673], [-5.644, 0.978, 8.8], [-7.402, 3.849, 8.843], [-2.35, 4.325, 10.173], [-0.424, 1.506, 10.264], [-3.564, 7.102, 10.286], [-6.664, 5.972, 10.466], [-5.042, 3.048, 10.723], [-1.402, 6.506, 12.052], [-2.698, 2.177, 12.032], [-7.495, 3.705, 12.05], [-5.798, 0.822, 12.171], [-4.334, 5.244, 12.189], [-6.666, 5.809, 13.692], [-0.546, 1.529, 13.698], [-3.556, 0.182, 13.788], [-2.105, 4.392, 13.71], [-5.055, 3.008, 13.646], [-5.849, 0.846, 15.305], [-7.355, 3.697, 15.27], [-2.821, 2.297, 15.318], [-1.333, 6.539, 15.304], [-4.36, 5.113, 15.333], [-6.641, 5.793, 16.893], [-0.512, 1.619, 16.833], [-3.648, 0.129, 16.917], [-2.077, 4.432, 16.968], [-5.091, 2.961, 16.934]]}, "structure_relaxed_in_r2scan": {"lattice_angstrom": [[0.0, 7.121, 0.0], [-7.553, 0.0, 0.0], [1.755, 3.202, 33.053]], "species": ["Au", "Au", "Au", "Au", "Au", "Au", "Au", "Au", "Au", "Au", "Nb", "Nb", "Nb", "Nb", "Nb", "C", "C", "C", "C", "C", "C", "C", "C", "C", "C", "C", "C", "C", "C", "C", "C", "C", "C", "C", "C", "C", "C", "C", "C", "C", "C", "C", "C", "C", "C", "C", "C", "C", "C", "C", "C", "C", "C", "C", "C", "C", "C", "C", "C", "C", "C", "C", "C", "C", "C", "C", "C", "C", "C", "C", "C", "C", "C", "C", "C", "C", "C", "C", "C", "C", "C", "C", "C", "C", "C", "C", "C", "C", "C", "C", "C", "C", "C", "C", "C", "C", "C", "C", "C", "C", "C", "C", "C", "C", "C", "C", "C", "C", "C", "C", "C", "C", "C", "C", "C", "C", "C", "C", "C", "C", "C", "C", "C", "C", "C", "C", "C", "C", "C", "C", "C", "C", "C", "C", "C", "C", "C", "C", "C", "C", "C", "C", "C", "C", "C", "C", "C", "C", "C", "C", "C", "C", "C", "C", "C", "C", "C", "C", "C", "C", "C", "C", "C", "C", "C", "C", "C", "C", "C", "C", "C", "C", "C", "C", "C", "C", "C", "C", "C", "C", "C", "C", "C", "C", "C", "Nb", "Nb", "Nb", "Nb", "Nb", "Au", "Au", "Au", "Au", "Au", "Au", "Au", "Au", "Au", "Au", "Nb", "Nb", "Nb", "Nb", "Nb", "Nb", "Nb", "Nb", "Nb", "Nb", "Nb", "Nb", "Nb", "Nb", "Nb"], "cartesian_positions_angstrom": [[-3.053, 3.481, -14.708], [-4.538, 6.215, -14.648], [-6.178, 1.985, -14.557], [-1.437, 0.467, -14.55], [-0.045, 4.768, -14.605], [-3.769, 1.325, -13.237], [-5.346, 4.226, -12.903], [-2.213, 5.337, -12.816], [-6.73, 6.878, -12.778], [-1.033, 2.655, -12.731], [-6.146, 2.073, -11.366], [-4.28, 6.361, -11.298], [0.006, 4.73, -11.149], [-3.424, 3.302, -11.128], [-1.546, 0.372, -11.204], [-3.829, 1.199, -10.838], [-7.536, 2.665, -9.458], [-6.328, 5.39, -9.418], [-1.264, 1.802, -9.446], [-3.783, 1.822, -9.415], [-2.507, 6.189, -9.452], [-3.759, 5.297, -9.435], [-0.058, 6.2, -9.422], [-1.265, 5.32, -9.388], [-5.019, 2.674, -9.374], [-2.492, 2.665, -9.327], [-5.048, 6.168, -9.376], [-6.276, 1.818, -9.352], [-6.312, 4.454, -8.196], [-7.555, 3.568, -8.195], [-5.04, 3.594, -8.186], [-3.772, 0.86, -8.18], [-3.767, 4.435, -8.169], [-2.51, 7.128, -8.207], [-1.26, 4.431, -8.165], [-0.014, 0.021, -8.206], [-1.256, 0.905, -8.183], [-2.511, 3.558, -8.139], [-5.032, -0.009, -8.194], [-6.29, 0.868, -8.19], [0.005, 2.666, -6.926], [-3.782, 1.777, -6.925], [-1.258, 5.337, -6.916], [-2.51, 6.233, -6.927], [-7.553, 6.226, -6.927], [-3.767, 5.348, -6.922], [-5.044, 2.669, -6.922], [-6.294, 5.344, -6.928], [-2.52, 2.659, -6.898], [-6.297, 1.773, -6.918], [-5.03, 6.224, -6.917], [-1.257, 1.782, -6.912], [-2.515, 7.123, -5.666], [0.002, 3.563, -5.664], [-1.258, 4.449, -5.657], [-5.036, 3.562, -5.665], [-3.777, 0.884, -5.663], [-6.295, 4.452, -5.664], [-3.775, 4.449, -5.663], [-6.294, 0.886, -5.661], [-7.556, 7.123, -5.666], [-5.035, -0.001, -5.668], [-2.518, 3.559, -5.658], [-1.258, 0.89, -5.659], [-1.258, 5.341, -4.406], [-7.56, 2.668, -4.405], [-2.521, 6.228, -4.406], [-6.29, 5.342, -4.405], [-3.782, 5.341, -4.407], [-3.779, 1.78, -4.407], [-5.038, 2.668, -4.406], [-6.299, 1.782, -4.405], [-5.035, 6.236, -4.407], [0.002, 6.227, -4.406], [-1.266, 1.781, -4.404], [-2.523, 2.673, -4.402], [0.0, 0.0, -3.147], [-1.259, 4.451, -3.147], [0.0, 3.561, -3.147], [-1.259, 0.89, -3.147], [-5.036, 0.0, -3.147], [-6.294, 4.451, -3.147], [-5.036, 3.561, -3.147], [-6.294, 0.89, -3.147], [-2.518, 0.0, -3.147], [-3.777, 4.451, -3.147], [-2.518, 3.561, -3.147], [-3.777, 0.89, -3.147], [-6.294, 1.78, -1.888], [0.0, 6.231, -1.888], [-6.294, 5.341, -1.888], [0.0, 2.67, -1.888], [-3.777, 1.78, -1.888], [-5.036, 6.231, -1.888], [-3.777, 5.341, -1.888], [-5.036, 2.67, -1.888], [-1.259, 1.78, -1.888], [-2.518, 6.231, -1.888], [-1.259, 5.341, -1.888], [-2.518, 2.67, -1.888], [-5.036, 3.561, -0.629], [-6.294, 0.89, -0.629], [-5.036, 0.0, -0.629], [-6.294, 4.451, -0.629], [-2.518, 3.561, -0.629], [-3.777, 0.89, -0.629], [-2.518, 0.0, -0.629], [-3.777, 4.451, -0.629], [0.0, 3.561, -0.629], [-1.259, 0.89, -0.629], [0.0, 0.0, -0.629], [-1.259, 4.451, -0.629], [-3.777, 5.341, 0.629], [-5.036, 2.67, 0.629], [-3.777, 1.78, 0.629], [-5.036, 6.231, 0.629], [-1.259, 5.341, 0.629], [-2.518, 2.67, 0.629], [-1.259, 1.78, 0.629], [-2.518, 6.231, 0.629], [-6.294, 5.341, 0.629], [-7.553, 2.67, 0.629], [-6.294, 1.78, 0.629], [-7.553, 6.231, 0.629], [-2.518, 0.0, 1.888], [-3.777, 4.451, 1.888], [-2.518, 3.561, 1.888], [-3.777, 0.89, 1.888], [0.0, 0.0, 1.888], [-1.259, 4.451, 1.888], [0.0, 3.561, 1.888], [-1.259, 0.89, 1.888], [-5.036, 0.0, 1.888], [-6.294, 4.451, 1.888], [-5.036, 3.561, 1.888], [-6.294, 0.89, 1.888], [-1.259, 1.78, 3.147], [-2.518, 6.231, 3.147], [-1.259, 5.341, 3.147], [-2.518, 2.67, 3.147], [-6.294, 1.78, 3.147], [-7.553, 6.231, 3.147], [-6.294, 5.341, 3.147], [-7.553, 2.67, 3.147], [-3.777, 1.78, 3.147], [-5.036, 6.231, 3.147], [-3.777, 5.341, 3.147], [-5.036, 2.67, 3.147], [-7.546, 3.555, 4.404], [-3.766, 4.442, 4.384], [-2.512, -0.001, 4.405], [-1.257, 0.895, 4.418], [-2.506, 3.559, 4.401], [-6.288, 0.889, 4.401], [-3.771, 0.887, 4.408], [-5.03, 3.561, 4.412], [-6.295, 4.451, 4.407], [-5.03, 0.002, 4.411], [-0.0, 0.006, 4.413], [-1.245, 4.446, 4.413], [-3.775, 5.338, 5.626], [-7.546, 2.653, 5.678], [-6.289, 1.774, 5.682], [-3.773, 1.776, 5.691], [-2.521, 2.679, 5.669], [-2.517, 6.205, 5.652], [-5.026, 2.642, 5.666], [-1.269, 1.807, 5.699], [-5.028, 6.22, 5.665], [-6.293, 5.368, 5.676], [-1.253, 5.347, 5.684], [-0.009, 6.232, 5.681], [-7.537, 3.599, 6.843], [-6.312, 0.828, 6.864], [-3.758, 4.447, 6.817], [-6.286, 4.458, 6.869], [-2.527, -0.023, 6.874], [-1.322, 0.86, 6.911], [-3.77, 0.845, 6.941], [-5.024, 7.079, 6.928], [-2.528, 3.584, 6.929], [-0.038, 0.048, 6.903], [-5.05, 3.605, 6.902], [-1.245, 4.444, 6.948], [-5.099, 2.98, 8.322], [-2.794, 2.152, 8.687], [-4.696, 5.084, 8.62], [-1.256, 6.519, 8.639], [-5.543, 1.026, 8.786], [-7.414, 3.853, 8.858], [-2.297, 4.437, 10.222], [-0.43, 1.536, 10.267], [-3.48, 7.119, 10.295], [-6.61, 6.002, 10.4], [-5.024, 3.106, 10.725], [-1.316, 6.566, 12.093], [-2.695, 2.24, 12.035], [-7.442, 3.761, 12.044], [-5.797, 0.871, 12.142], [-4.318, 5.272, 12.193], [-6.62, 5.859, 13.724], [-0.513, 1.612, 13.72], [-3.531, 0.221, 13.769], [-2.068, 4.441, 13.726], [-5.052, 3.046, 13.698], [-5.816, 0.893, 15.278], [-7.333, 3.742, 15.265], [-2.791, 2.335, 15.269], [-1.299, 6.592, 15.258], [-4.326, 5.165, 15.281], [-6.602, 5.847, 16.799], [-0.499, 1.638, 16.786], [-3.586, 0.17, 16.817], [-2.058, 4.46, 16.832], [-5.054, 3.025, 16.826]]}}], "notes_on_the_results": {"notes": ["the search could add or remove atoms at the chemical potentials given, as if from a reservoir, and the interface energy includes what that gained; had the two crystals been their only source, with pure elements left over, the same cells would give 3.52 J/m², or less if those elements reacted in turn"]}, "run_times": ["structure search with the learned potential PET-MAD, 2 runs (123 to 215 atoms): 743 to 999 s each on 16 vCPUs (AMD EPYC).", "r²SCAN relaxation in our DFT code, 2 runs (123 to 215 atoms): 276 to 876 s each on 16 vCPUs (AMD EPYC, Intel Xeon).", "r²SCAN single point in our DFT code (123 atoms): 177 s on 16 vCPUs (AMD EPYC).", "r²SCAN single point in our DFT code (215 atoms): 209 s on 16 vCPUs (Intel Xeon)."]}